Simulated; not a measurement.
{"title": "Al(CH₃)₃(g) → Al(CH₃)₂* + CH₃*, at two bonded surface atoms (bare In and bare N) on InN(10-10)", "sort": "dissociative adsorption", "process": "epitaxy on InN from the vapour, or its doping, pretreatment or contamination", "equation": "Al(CH₃)₃(g) → Al(CH₃)₂* + CH₃*", "surface": "InN(10-10): the unreconstructed m-plane. It is clean. The site is two bonded surface atoms (In and N), which are bare. In the equation, * marks a group on the surface.", "molecules": ["trimethylaluminium"], "series": [{"series": "dissociative adsorption, as the crystal changes (reaction: Al(CH₃)₃(g) → Al(CH₃)₂* + CH₃*; face: (10-10); cover of the other sites: none; site: two bonded surface atoms)", "what_changes": "the crystal", "here": "InN, at two bonded surface atoms (bare In and bare N)"}, {"series": "dissociative adsorption, as the reaction changes (crystal: InN; face: (10-10); cover of the other sites: none; at two bonded surface atoms (bare In and bare N))", "what_changes": "the reaction", "here": "Al(CH₃)₃(g) → Al(CH₃)₂* + CH₃*"}, {"series": "dissociative adsorption, as the face changes (reaction: Al(CH₃)₃(g) → Al(CH₃)₂* + CH₃*; crystal: InN; cover of the other sites: none)", "what_changes": "the face", "here": "(10-10), at two bonded surface atoms (bare In and bare N)"}, {"series": "dissociative adsorption, as the site changes (reaction: Al(CH₃)₃(g) → Al(CH₃)₂* + CH₃*; crystal: InN; face: (10-10); cover of the other sites: none)", "what_changes": "the site", "here": "at two bonded surface atoms (bare In and bare N)"}], "method": {"slab": "The slab has 6 atomic layers, and was built at the bulk's r²SCAN+rVV10 lattice constants. Its lowest two layers are held, as is the underside's ending of H. The top's reconstruction and cover were chosen, and weren't tested against others. For this record DFT relaxed all but the 48 held atoms of the slab's 112 (In₄₈N₄₈H₁₆), in a periodic cell of 14.15 by 11.41 Å at 90° (1.61 nm²) that is 27.5 Å high.", "dft": "Plane-wave PAW DFT in our DFT code, with a cutoff of 510 eV (around which the plane waves fade out), a 2×2 mesh of k-points shifted from Γ by 0.5 and 0.5 of a step, Gaussian smearing of 0.02 eV and a dipole correction. Each gas is one molecule in a box, at the same cutoff. Structures were converged on r²SCAN+rVV10's own forces, to 0.03 eV/Å unless a doubt says otherwise, by our optimiser, in which a learned potential only chooses the next point. Each energy is then a single point with a search for lower electronic states, magnetic ones included. The values in HSE06-D3(BJ), rev-vdW-DF2 and RPBE are such single points on r²SCAN+rVV10's structures, and not those methods' own minima or saddles. RPBE has no dispersion term, so can put a state that dispersion binds, as it does a large adsorbed molecule, far too high.", "search": "Paths were searched with the potential PET-MAD (PET-MAD-S 1.6, learned from r²SCAN without spin), with D3(BJ) added. From 2 choices of reacting atoms it relaxed 80 poses with the bonds half made, tried to climb from 15 of them to saddles, and drove the bonds from 10 other starts, and found 6 paths, repeats included. The choices were of these sorts: Al(CH₃)₂ goes to the In atom and CH₃ to the N atom; Al(CH₃)₂ goes to the N atom and CH₃ to the In atom. One of the lowest paths was then tried in DFT. A lower path, or another reaction altogether, may exist. Any barrier between the gas and the path's start wasn't searched for in DFT.", "zero_point_terms": "They are harmonic, from the vibrations of 19 atoms at and around the reacting bonds, with all the others held. Each is for r²SCAN+rVV10's own states, and needn't suit a method whose value is between others."}, "known_errors": ["This sort of step missed our check against measurements. Against 3 measured activation energies of hydrides' and HCl's sticking on Si(001) and Ge(001), with zero-point terms added and the lowest of our mechanisms for each, r²SCAN+rVV10 was off by 0.33 eV on average (98% of their mean size), and too low in each. On the same structures the error was 0.26 eV (77%) in HSE06-D3(BJ), 0.21 eV (62%) in rev-vdW-DF2, 0.19 eV (57%) in RPBE. An apparent activation energy of sticking is only a rough measure of the saddle's energy from the gas.", "In 94 random steps of this kind, a second search with two to four times the tries found a path more than 0.1 eV lower, or one with no barrier, in 6, where barriers averaged 1.0 eV. Six slower ones hadn't ended, and neither search can find a mechanism that wasn't among its routes.", "On our structures, mostly of non-metals, VASP's single points repeated 133 of r²SCAN+rVV10's barriers to 0.008 eV on average (1% of their mean size), and 159 reaction energies to 0.012 eV (1%). A finer k-mesh moved such values by under 0.01 eV on average (under 1%), and by 0.17 eV at most.", "Energies are electronic ones, extrapolated to no smearing, with no zero-point, thermal or entropy terms and no spin–orbit coupling. They hold for this slab and coverage, and the slab's size wasn't varied for this case."], "reacting_bonds": {"site_and_mechanism": "Al(CH₃)₂ goes to the N atom and CH₃ to the In atom", "bonds_to_form": ["Al113–N6", "C114–In2"], "bonds_to_break": ["Al113–C114"]}, "outcome": "No barrier was found along this path. DFT followed it downhill to the reacted state. It starts 0.45 eV below the reactants apart, with the gas's nearest atom 3.4 Å from one of the surface's. The gas can also stay whole, as the adsorbed complex, and the barrier from that is unknown.", "values": [{"quantity": "barrier from the path's start to its end", "definition": "No saddle was found, in r²SCAN+rVV10. The other methods didn't test that.", "eV": {"r²SCAN+rVV10": 0.0}}, {"quantity": "adsorption energy", "definition": "The energy of the adsorbed complex less that of the reactants apart. It's negative where the gas binds, before it reacts. Only places near the reacting sites were searched.", "eV": {"r²SCAN+rVV10": -2.47, "HSE06-D3(BJ)": -2.6, "rev-vdW-DF2": -2.05, "RPBE": -0.95}, "agreement": "The slab's 3 methods with dispersion agree on the sign, and span 0.55 eV, or 22% of r²SCAN+rVV10's value. RPBE, without dispersion, has the same sign as r²SCAN+rVV10.", "zero_point_term_to_add_eV": {"r²SCAN+rVV10": 0.03}}, {"quantity": "reaction energy", "definition": "The energy of the path's end less that of the reactants apart. It's negative where the step releases energy. The product is the minimum in which this path ends, and may not be the lowest.", "eV": {"r²SCAN+rVV10": -2.93, "HSE06-D3(BJ)": -3.1, "rev-vdW-DF2": -2.6, "RPBE": -1.65}, "agreement": "The slab's 3 methods with dispersion agree on the sign, and span 0.50 eV, or 17% of r²SCAN+rVV10's value. RPBE, without dispersion, has the same sign as r²SCAN+rVV10.", "zero_point_term_to_add_eV": {"r²SCAN+rVV10": 0.06}}], "states": {"about": "All of these are r²SCAN+rVV10's, unless a key names another method. An atom's number is its place in the cell, and a bonded neighbour is any atom within about 1.3 times the sum of the covalent radii, which at a saddle can be a mere contact. Energies count from the surface before the step, with any arriving gas far away. A slab's gap and edges are those of the whole thin slab at its k-points, surface states and underside included, so they aren't the material's own. Those points omit Γ, so they can overstate even the slab's gap, and serve only to compare states. Where a molecule has no bound empty level, its LUMO is a state of its box. The dipole is the whole cell's, and is positive where its positive end is on top.", "in_order": [{"state": "the surface before the step", "is": "a minimum", "bonded_neighbours_Å": {"In2": "N6 2.04, N23 2.12, N22 2.12", "N6": "In2 2.04, In27 2.11, In26 2.11"}, "bader_charges_e": {"In2": 1.42, "N6": -1.45}, "gap_eV": {"r²SCAN+rVV10": 1.18, "HSE06-D3(BJ)": 1.79}, "band_edges_from_the_vacuum_eV": {"r²SCAN+rVV10": {"highest_filled": -5.41, "lowest_empty": -4.24}, "HSE06-D3(BJ)": {"highest_filled": -5.73, "lowest_empty": -3.94}}, "dipole_e_Å": 0.52}, {"state": "the arriving gas", "is": "a molecule of AlC₃H₉", "lengths_Å": {"Al113–C114": 1.95}, "bonded_neighbours_Å": {"Al113": "C122 1.95, C118 1.95, C114 1.95", "C114": "H116 1.09, H117 1.09, H115 1.10, Al113 1.95"}, "bader_charges_e": {"Al113": 2.35, "C114": -0.75}, "homo_lumo_gap_eV": {"r²SCAN+rVV10": 5.76, "HSE06-D3(BJ)": 6.41}}, {"state": "the adsorbed complex", "is": "a minimum off the path, the lowest that was found with the gas whole, which may lie at another site", "energy_eV": -2.47, "lengths_Å": {"Al113–C114": 2.01, "Al113–N6": 1.93, "Al113–In26": 3.34}, "bonded_neighbours_Å": {"N6": "Al113 1.93, In2 2.09, In27 2.15, In26 2.15", "In26": "N5 2.10, N30 2.14, N6 2.15, N38 2.18", "Al113": "N6 1.93, C114 2.01, C122 2.02, C118 2.02", "C114": "H115 1.09, H116 1.11, H117 1.11, Al113 2.01"}, "bader_charges_e": {"N6": -1.73, "In26": 1.58, "Al113": 2.41, "C114": -0.66, "sum over the atoms from the gas": 0.03}, "gap_eV": {"r²SCAN+rVV10": 1.17, "HSE06-D3(BJ)": 1.8}, "dipole_e_Å": 0.35}, {"state": "the path's start", "is": "no minimum, but the point from which DFT's free relaxation began, as the potential's search placed it", "energy_eV": -0.45, "lengths_Å": {"Al113–N6": 3.64, "C114–In2": 4.05, "Al113–C114": 1.96}}, {"state": "the path's end", "is": "a minimum", "energy_eV": -2.93, "lengths_Å": {"Al113–N6": 1.82, "C114–In2": 2.17, "Al113–C114": 3.6}, "bonded_neighbours_Å": {"In2": "C114 2.17, N23 2.18, N22 2.19, N6 2.23", "N6": "Al113 1.82, In26 2.16, In27 2.17, In2 2.23", "Al113": "N6 1.82, C122 1.94, C118 1.98", "C114": "H115 1.09, H117 1.09, H116 1.09, In2 2.17"}, "bader_charges_e": {"In2": 1.47, "N6": -1.88, "Al113": 2.37, "C114": -0.39, "sum over the atoms from the gas": 0.43}, "gap_eV": {"r²SCAN+rVV10": 1.22, "HSE06-D3(BJ)": 1.85}, "dipole_e_Å": 0.6}]}, "structures": {"about": "Positions in Å of the reacting groups and the atoms that hold them, with the vacuum along +z. The slab is periodic in its plane, so two bonded atoms may be printed a cell apart. The minima and saddles are r²SCAN+rVV10's.", "the path's start": "In2 5.30 2.97 14.60; N6 5.31 4.99 14.94; N22 3.54 2.11 13.79; N23 7.07 2.11 13.80; In26 3.55 5.65 13.92; In27 7.06 5.65 13.92; Al113 5.25 4.34 18.51; C114 3.93 2.90 18.40; H115 3.64 2.67 19.44; H116 3.00 3.17 17.90; H117 4.29 1.95 17.99; C118 4.64 6.12 19.05; H119 4.56 6.13 20.15; H120 5.32 6.93 18.79; H121 3.65 6.37 18.67; C122 7.14 3.84 18.68; H123 7.62 3.67 17.71; H124 7.73 4.60 19.18; H125 7.23 2.91 19.25", "the path's end": "In2 5.31 2.79 14.98; N6 5.31 5.02 14.87; N22 3.59 2.16 13.79; N23 7.03 2.16 13.80; In26 3.53 5.64 13.82; In27 7.10 5.63 13.81; Al113 5.38 5.69 16.56; C114 5.16 2.13 17.04; H115 6.11 2.23 17.55; H116 4.41 2.70 17.59; H117 4.87 1.08 17.01; C118 4.05 7.04 17.11; H119 3.92 6.96 18.20; H120 4.29 8.10 16.95; H121 3.08 6.84 16.65; C122 6.77 5.22 17.83; H123 7.59 4.65 17.37; H124 7.21 6.13 18.26; H125 6.37 4.64 18.67"}, "run_times": ["relaxations with the learned potential PET-MAD and D3(BJ) (112 atoms): 45 s on 8 vCPUs (AMD EPYC).", "search for the step's paths with the learned potential PET-MAD and D3(BJ) (125 atoms): 3,203 s on 16 vCPUs (AMD EPYC).", "r²SCAN+rVV10 relaxation in our DFT code, with the learned potential PET-MAD choosing the steps, 2 runs (112 to 125 atoms): 90 to 173 s each on 16 vCPUs (AMD EPYC).", "r²SCAN+rVV10 single point in our DFT code, with a search for lower electronic states, 4 runs (112 to 125 atoms): 135 to 386 s each on 16 vCPUs (AMD EPYC, Intel Xeon, Intel Xeon 6975P-C).", "r²SCAN+rVV10 relaxation of a molecule in our DFT code, with the learned potential PET-MAD choosing the steps (13 atoms): 23 s on 8 vCPUs (AMD EPYC).", "r²SCAN+rVV10 single point of a molecule in our DFT code, with a search for lower electronic states (13 atoms): 24 s on 8 vCPUs (AMD EPYC).", "r²SCAN+rVV10 search for saddles and their ends in our DFT code, with the learned potential PET-MAD choosing the steps (125 atoms): 710 s on 16 vCPUs (AMD EPYC).", "rev-vdW-DF2 single point of a molecule in our DFT code, with a search for lower electronic states (13 atoms): 16 s on 8 vCPUs (AMD EPYC).", "RPBE single point of a molecule in our DFT code, with a search for lower electronic states (13 atoms): 10 s on 8 vCPUs (AMD EPYC).", "HSE06-D3(BJ) single point of a molecule in our DFT code, with a search for lower electronic states (13 atoms): 24 s on 8 vCPUs (AMD EPYC).", "rev-vdW-DF2 single point in our DFT code, with a search for lower electronic states (112 atoms): 104 s on 16 vCPUs (AMD EPYC).", "RPBE single point in our DFT code, with a search for lower electronic states (112 atoms): 97 s on 16 vCPUs (AMD EPYC).", "HSE06-D3(BJ) single point in our DFT code, with a search for lower electronic states (112 atoms): 27 s on one H100.", "rev-vdW-DF2 single points on 2 structures in our DFT code, with a search for lower electronic states (125 atoms): 596 s on 16 vCPUs (AMD EPYC).", "RPBE single points on 2 structures in our DFT code, with a search for lower electronic states (125 atoms): 342 s on 16 vCPUs (Intel Xeon).", "HSE06-D3(BJ) single points on 2 structures in our DFT code, with a search for lower electronic states (125 atoms): 63 s on one H100.", "r²SCAN+rVV10 force constants by finite differences in our DFT code, 3 runs (112 to 125 atoms): 878 to 5,319 s each on 16 vCPUs (AMD EPYC, Intel Xeon).", "r²SCAN+rVV10 force constants by finite differences in our DFT code (13 atoms): 209 s on 8 vCPUs (AMD EPYC)."]}